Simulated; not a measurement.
{"formula": "TlCl", "space_group": "Pm-3m", "property": "the optical frequencies, with the atoms that move in each", "method": {"name": "lattice dynamics at Γ, starting from the crystal as relaxed in AM05", "program": "VASP 6.6.1", "run_in": "AM05", "as_run": ["VASP calculated the vibrations at Γ from displacements in AM05, for the relaxed crystal."], "in_general": "The harmonic frequencies at the zone centre of the primitive cell are calculated in the ground state's own method and magnetic order, for a metal or an insulator. They leave out the longitudinal shift, anharmonicity and the rest of the zone, so they can't show that a crystal is stable. Against 15 or more crystals' measurements, r²SCAN's and HSE06's highest frequency was typically 2 or 3% off, more if soft. Our DFT code gives the force constants, or VASP the forces on displaced atoms, from which our own scripts take them. The scripts impose the crystal's symmetry and the acoustic sum rule, and find the modes."}, "notes": ["VASP calculated the vibrations at Γ from displacements in AM05, for the relaxed crystal."], "values": {"lowest_optical_vibration_at_Γ_in_cm⁻¹": 28, "highest_vibration_at_Γ_without_the_longitudinal_shift_in_cm⁻¹": 28}, "structure": {"cell": {"a": 3.822}, "sites": [["Tl", "1a", 0, 0, 0], ["Cl", "1b", 0.5, 0.5, 0.5]], "relaxed_in": "AM05", "starting_structure": "a measured one from the Crystallography Open Database"}, "notes_on_the_results": {"notes": ["Optical vibrations at Γ in cm⁻¹: 28 (×3). Its kinetic energy is 85% Cl and 15% Tl. In a polar crystal these are the transverse frequencies.", "Each element's frequency in cm⁻¹, if one of its atoms moved in every primitive cell, all in step, with the other atoms held, as a root mean square over sites and directions: Tl 11 and Cl 25. That leaves out the forces between an atom and its own copies, the nearest 3.8 Å away, so an atom that moved alone could be far faster. The root mean square of all the frequencies at Γ, with the three acoustic ones as zero, is 20 cm⁻¹."]}, "run_times": {"this_calculation": ["VASP, AM05 forces in one displaced cell for Γ phonons, 2 runs (2 atoms, 256 k-points): 22 to 27 s each on 16 vCPUs (Intel Xeon)."]}}